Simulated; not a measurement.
{"formula": "Y4Rh7P6", "space_group": "Im-3m", "property": "optical response and colour of a metal", "method": {"name": "r²SCAN", "program": "dft", "known_error": "In our tests on 21 metals, its reflectance near 633 nm missed the measured one by 4 percentage points in the median, but by 19 to 28 in copper, TiN and AuAl₂, and in an earlier test by 38 in VN."}, "notes": ["The spectrum is that of independent particles, without local fields or spin–orbit coupling. The free electrons' damping isn't calculated, but taken as 0.1 eV. The transitions between bands are smeared by 0.1 eV, and their lifetimes, which would smooth peaks and dips, are left out.", "A reflectance is a flat surface's at normal incidence, and the colour is that of its mirror reflection in daylight. They and ε are means over polarisations. The film is free-standing and has that mean ε, and the sunlight is AM1.5G. The sphere is far smaller than the wavelength, and a value for a range is a mean over photon energy. The dip is the lowest clear local minimum from 390 to 750 nm, and its place is only rough.", "The lowest plasmon is taken as the first energy at which ε₁ rises through zero with an ε₂ under 2, or under 5 if that zero is sharp. The strongest peak of energy loss can lie far higher. Over 8 eV ε₁ often grazes zero, so the plasmon can be many eV wide, and another zero could have counted. Its energy hasn't been tested against measurement."], "structure": {"cell": {"a": 8.167}, "sites": [["Y", "8c", 0.25, 0.25, 0.25], ["Rh", "2a", 0, 0, 0], ["Rh", "12d", 0.25, 0, 0.5], ["P", "12e", 0.3263, 0, 0]], "relaxed_in": "r²SCAN", "starting_structure": "a calculated one from the Alexandria database"}, "values": {"unscreened_plasma_energy_of_free_electrons_eV": 2.7, "lowest_plasmon_eV": 18.19, "interband_onset_eV": null, "reflectance_percent": {"450 nm": 46, "550 nm": 55, "633 nm": 47, "650 nm": 46}, "permittivity_at_633_nm": {"ε1": 8.7, "ε2": 18}, "dip_in_reflectance": {"wavelength_nm": 660, "reflectance_percent": 46}, "interband_ε2": {"0.5 eV": 30, "0.75 eV": 24, "1 eV": 38, "1.25 eV": 25, "1.5 eV": 27, "2 eV": 20, "3 eV": 9.2, "5 eV": 8.6}, "colour_CIELAB": {"L*": 78, "a*": -7, "b*": 8, "C*": 11}, "sunlight_absorbed_by_an_opaque_piece_percent": 48, "daylight_through_a_10_nm_film_percent": 22, "absorption_of_a_small_sphere_in_water_um2_per_um3": {"400 to 700 nm": 16, "700 to 1350 nm": 5.1}, "mean_interband_ε2_from_800_to_2500_nm": 29}, "ground_state": {"method": "r²SCAN", "program": "dft", "energy_above_hull_meV_per_atom": 96, "magnetic_order": "none"}, "notes_on_the_results": {"notes": ["The mean ε₁ first rises through zero at 0.58 eV, but with an ε₂ of 26 that is too damped to count as a plasmon. The lowest zero that is sharp, or has little loss, is the plasmon at 18.19 eV.", "Up to 8 eV, the mean ε₂ of the transitions between bands has local peaks of 38 at 1.0 eV, 23 at 2.2 eV and 10 at 5.4 eV. It is already over 1 at 0.3 eV, the lowest energy that is looked at, so no onset is given. A clear window, in which it stays under 1 just above the plasmon, is looked for only where the plasmon lies under 5 eV.", "Between 0.5 and 5 eV, a small sphere of it in water absorbs with its most prominent peak at 4.81 eV, where its cross-section for each volume is 46 μm² per μm³ and ε is 1.2 + 8.7i. The sphere's plasmon needs ε₁ near −3.5 and a small ε₂."]}, "run_times": {"this_property": ["r²SCAN single point with independent-particle optics (17 atoms, 6×6×6 k-mesh, 235 bands, k·p interpolation between the k-points): 92 s on 4 vCPUs (Intel Xeon)."]}}